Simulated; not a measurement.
{"formula": "Pt6In2H", "space_group": "Fm-3m", "property": "Bader charges", "method": {"name": "r²SCAN, with Bader's analysis of the density", "program": "our DFT code", "known_error": "In our tests on over 100 crystals, our DFT code's and VASP's mean charges of an element differed by 0.01 e in the median, and by about 0.3 e at most, in perchlorates, where our DFT code's match a calculation with all the electrons."}, "notes": ["A Bader charge is not an oxidation state: in a salt it's usually smaller, and in an alloy it also counts how the atoms share the space.", "Our own script averages the atoms' charges, and gives any maximum of the density on a bond between two like atoms of a non-metal or metalloid to those atoms.", "Electrons between the atoms, as in an electride, count as an atom's unless the density has a maximum there.", "The values leave out spin–orbit coupling."], "structure": {"cell": {"a": 8.088}, "sites": [["Pt", "24e", 0.2528, 0, 0], ["In", "8c", 0.25, 0.25, 0.25], ["H", "4a", 0, 0, 0]], "relaxed_in": "r²SCAN", "starting_structure": "a calculated one from the Alexandria database"}, "values": {"mean_charges_e": {"Pt": -0.38, "In": 1.13, "H": 0.03}, "mean_basin_volumes_Å3": {"Pt": 17.3, "In": 13.1, "H": 2.3}}, "ground_state": {"method": "r²SCAN", "program": "our DFT code", "energy_above_hull_meV_per_atom": 21, "magnetic_order": "none"}, "notes_on_the_results": {"notes": ["The remaining notes are on the crystal's structure and ground state.", "Spin–orbit coupling takes the ground state's density of states at the Fermi level from 0.52 to 0.40 per eV per atom."]}, "run_times": {"this_property": ["Our DFT code, r²SCAN single point with Bader charges (9 atoms, 9×9×9 k-mesh): 6 s on 4 vCPUs (AMD EPYC)."]}}